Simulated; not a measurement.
{"formula": "SrCoO3", "space_group": "Pna2_1", "property": "magnetic ordering temperature, exchange couplings and magnons", "method": {"name": "r²SCAN+U (U = 2.3 eV on Co) fit to collinear orders' energies, with a classical Monte Carlo", "program": "The DFT code and UppASD 6.0.2", "known_error": "On oxides and fluorides with a U it was mostly too low, and came within a quarter of the measured ordering temperature for 7 of 9 in our first test but only 1 of 11 in a second, where it gave 0.1 to 2 times the measured one, and it was far too high for a ferromagnetic iodide."}, "notes": ["These values belong to the calculated collinear order, which may well not be the real one, and another order would have others.", "The couplings are from the energies of collinear orders, with the relaxed crystal held. 23 runs were made, in cells of up to 80 atoms. The k-meshes have 12 to 24 points.", "The model leaves out anisotropy, which can hold a collinear order against a small gain.", "The Curie–Weiss temperature is much rougher than an ordering temperature, and can have the wrong sign where couplings compete.", "A coupling's neighbours are the number of such pairs that an atom of its first site has, on average.", "With the same couplings, quantum spins S would have mean-field and Curie–Weiss temperatures (S + 1)/S times as large as these classical ones.", "With a U the couplings and magnons may still be too strong. Classical spins order too low, which can hide that in the temperature.", "The remaining notes are on the crystal's structure and ground state.", "In our tests on oxides, the gap in r²SCAN with a U missed measured ones by 0.5 eV on average, and was about as often too wide as too narrow.", "r²SCAN+U can choose the wrong magnetic order, or give one to a crystal that really has none.", "With a U, an order of the d orbitals can distort a crystal far more than it really does."], "caution": "Some of these results are doubtful; see the notes after them.", "structure": {"cell": {"a": 4.849, "b": 9.239, "c": 5.43}, "sites": [["Sr", "4a", 0.2473, 0.085, 0], ["Co", "4a", 0.098, 0.7496, 0.0015], ["O", "4a", 0.1399, 0.3273, 0.2744], ["O", "4a", 0.1477, 0.0957, 0.5021], ["O", "4a", 0.159, 0.3273, 0.7287]], "relaxed_in": "r²SCAN+U (U = 2.3 eV on Co)", "starting_structure": "a guess, made by putting other elements into another crystal's structure, and relaxing or resizing it with learned potentials"}, "values": {"neel_temperature_K": null, "mean_field_temperature_K": null, "curie_weiss_temperature_K": -4.4, "model_keeps_the_order": false, "magnon_bandwidth_meV": null, "mean_spins_with_what_they_induce_μB": {"Co": 1.0}, "chief_couplings": [{"pair": "Co–Co", "distance_Å": 2.42, "neighbours": 2, "spins": "parallel", "J_meV": -0.88}, {"pair": "Co–Co", "distance_Å": 4.85, "neighbours": 2, "spins": "parallel", "J_meV": 0.74}, {"pair": "Co–Co", "distance_Å": 5.44, "neighbours": 4, "spins": "half opposed", "J_meV": -0.04}, {"pair": "Co–Co", "distance_Å": 5.44, "neighbours": 2, "spins": "opposed", "J_meV": 0.02}, {"pair": "Co–Co", "distance_Å": 5.56, "neighbours": 2, "spins": "opposed", "J_meV": -0.19}, {"pair": "Co–Co", "distance_Å": 5.56, "neighbours": 2, "spins": "opposed", "J_meV": -0.01}, {"pair": "Co–Co", "distance_Å": 5.95, "neighbours": 2, "spins": "parallel", "J_meV": -0.14}, {"pair": "Co–Co", "distance_Å": 6.33, "neighbours": 2, "spins": "opposed", "J_meV": -0.1}, {"pair": "Co–Co", "distance_Å": 6.33, "neighbours": 2, "spins": "opposed", "J_meV": 0.03}, {"pair": "Co–Co", "distance_Å": 7.28, "neighbours": 2, "spins": "parallel", "J_meV": 0.05}, {"pair": "Co–Co", "distance_Å": 7.28, "neighbours": 2, "spins": "parallel", "J_meV": -0.01}]}, "ground_state": {"method": "r²SCAN+U", "program": "dft", "energy_above_hull_meV_per_atom": 1, "magnetic_order": "antiferromagnetic", "kind_of_order_is_decided_in_this_method": false}, "notes_on_the_results": {"notes": ["They are fitted to E = −Σ J e·e over pairs of unit vectors, so a positive J favours parallel spins. There are 14 couplings, out to 7.3 Å, which take in those of longer bonds. Of the couplings, 2 are too small to tell from none, and taken as none. The fit has no separate term for 2 bonds within that reach, the shortest at 5.95 Å, so their couplings are either missing or taken in by others. The fit misses the energies by 0.01 meV per spin, where those energies span 2.9 meV per spin. One of the orders lies 1.9 meV per spin below the calculated order.", "All of one atom's couplings add up to: Co +0.03 meV. In such a sum each counts as positive where it favours this order. In the model, parallel spins lie 0.58 meV per spin above this order, with the structure held.", "Cooled in UppASD, the model ends in another collinear order, 1.9 meV per spin below this order. That gain is 99.3% of the cooled state's energy. In that state the Co–Co pairs at 2.42 Å that are parallel in this order have a mean cosine of −1.00, and the Co–Co pairs at 5.95 Å that are parallel in this order have a mean cosine of −1.00.", "In a classical Monte Carlo (UppASD) the cooled state orders at 9.1 K, against 15 K in mean field. Since that state isn't the collinear order that was calculated, neither of its temperatures is given as a value.", "The remaining notes are on the crystal's structure and ground state.", "The crystal's structure is within 0.1 Å of space group Pnma.", "The crystal's relaxation began in space group Pnma with 20 atoms in the primitive cell, and didn't keep that symmetry.", "The pattern of the opposed spins is in doubt, since the order that was lowest in rougher runs seems to lack a change of structure by which the ground state gained."]}, "run_times": {"this_property": ["r²SCAN+U single point, 23 runs (spin-polarised): from 30 s (40 atoms, 24 k-points) to 1.8 min (80 atoms, 12 k-points) on 16 vCPUs (AMD EPYC), summing to 29 min.", "UppASD, classical Heisenberg Monte Carlo temperature scan with the model's ground state (8 spins and 96 couplings per cell, supercells of some thousands of spins): 34 s on 16 vCPUs (AMD EPYC).", "Together these used 7.8 vCPU-hours."]}}